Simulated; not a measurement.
{"formula": "Nb4Re", "space_group": "R-3m", "property": "relaxed structure and formation energy", "method": {"name": "r²SCAN", "program": "dft", "known_error": "On alloys and other crystals with few anions or none in our tests, it missed measured formation enthalpies by 0.05 eV per atom and volumes by 1.5% on average. Its competing phases and elements may have used any of our builds. Put on one zero, their energies agreed within 0.13 meV per atom in nine of ten, but about one magnetic run in fifty ended in another state."}, "notes": ["A learned potential took the relaxation's first steps, and DFT finished it. No distortion of lower symmetry was looked for, except any that an order of spins or orbitals brings, so the crystal may be unstable against one.", "The values with spin–orbit coupling rest on a further run, with no atom moved. All the others leave it out.", "The hull is built from a list of measured and predicted phases of these elements, in the same method. Most of those were relaxed by a learned potential and then loosely by DFT, which in a few left the potential's cell as it was.", "In our tests the cohesive energies of 22 transition metals missed by 0.4 eV per atom on average, and a compound carries its elements' errors in proportion.", "The states at the Fermi level are averaged over about 0.1 eV.", "A label such as Nb1 counts that element's sites, in the structure's order.", "The formation energy is relative to bcc Nb and hcp Re.", "Our list of phases has no other structure of this formula, so none was compared."], "values": {"formation_energy_eV_per_atom": -0.197, "energy_above_hull_meV_per_atom": 0, "cohesive_energy_eV_per_atom": 6.85, "band_gap_eV": 0.0, "states_at_fermi_level_per_eV_per_atom": 0.75, "unenhanced_sommerfeld_coefficient_mJ_per_K2_per_mol_of_atoms": 1.77, "density_g_per_cm3": 10.79, "volume_Å3_per_atom": 17.16, "magnetic_order": "none", "formation_energy_with_spin_orbit_eV_per_atom": -0.188, "band_gap_with_spin_orbit_eV": 0.0, "states_at_fermi_level_with_spin_orbit_per_eV_per_atom": 0.76, "dimensions_of_bonding": 3, "is_polar": false, "nearest_neighbours_Å": {"Nb–Nb": 2.76, "Nb–Re": 2.78}, "neighbours": {"Nb1": "10 Nb (7 at 2.76 to 2.87 and 3 at 3.25 Å) and 4 Re (1 at 2.81 and 3 at 3.28 Å)", "Nb2": "3 Re at 2.78 Å and 11 Nb at 2.84 to 3.25 Å", "Re": "14 Nb (6 at 2.78, 2 at 2.81 and 6 at 3.28 Å)"}, "lowest_mixture_of_other_formulas": [{"formula": "Nb3Re", "space_group": "Fm-3m", "share_of_atoms": 0.6, "formation_energy_eV_per_atom": -0.227, "structure_is_by_analogy": true}, {"formula": "Nb7Re", "space_group": "I4/mmm", "share_of_atoms": 0.4, "formation_energy_eV_per_atom": -0.116, "structure_is_from": "Alexandria"}], "energy_above_that_mixture_meV_per_atom": -14}, "structure": {"cell": {"a": 4.558, "c": 14.307}, "sites": [["Nb", "6c", 0, 0, 0.1962], ["Nb", "6c", 0, 0, 0.3966], ["Re", "3a", 0, 0, 0]], "relaxed_in": "r²SCAN", "before_relaxation": {"source": "a calculated one from the Alexandria database", "space_group": "R-3m", "cell": {"a": 4.589, "c": 14.301}, "sites": [["Nb", "6c", 0, 0, 0.1965], ["Nb", "6c", 0, 0, 0.3968], ["Re", "3a", 0, 0, 0]]}}, "notes_on_the_results": {"notes": ["The relaxed crystal is itself among the listed phases, one from Alexandria.", "No lower state came from starting with parallel spins."]}, "run_times": {"relaxation_and_ground_state": ["The learned potential PET-MAD, first guess at the structure, which DFT may not use (5 atoms): 15 s on 4 vCPUs (AMD EPYC).", "r²SCAN single point, 4 runs (5 atoms): from 3 s (432 k-points, light settings) to 11 s (432 k-points, spin-polarised, light settings) on 4 vCPUs, summing to 26 s.", "r²SCAN single point (5 atoms, 11×11×11 k-mesh): 10 s on 16 vCPUs (Intel Xeon).", "r²SCAN relaxation, 2 runs (5 atoms, 6 steps): 7 s (11×11×11 k-mesh) and 8 s (448 k-points) on 16 vCPUs (Intel Xeon).", "r²SCAN single point with band energies (5 atoms, 675 k-points, bands at 292 k-points): 3 s on one H100 GPU.", "r²SCAN single point with density of states (5 atoms, 245 k-points, 1,960-point k-mesh for the density of states): 6 s on 4 vCPUs (Intel Xeon 6975P-C).", "r²SCAN+SOC single point with density of states (5 atoms, 245 k-points, 1,960-point k-mesh for the density of states): 3 s on one H100 GPU.", "Together these used 9.8 vCPU-minutes and 6 s of an H100."]}}